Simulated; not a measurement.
{"formula": "KTlSiS3", "space_group": "C2/m", "property": "band gap", "method": {"name": "HSE06, without phonons or spin–orbit coupling, but for the values that name the coupling", "program": "dft", "known_error": "In our tests on 150 semiconductors to which it gave 1 to 4 eV, HSE06 missed the measured gap by 0.3 eV on average, and was up to about 1 eV too narrow in ionic ones."}, "notes": ["The change that spin–orbit coupling makes to the gap is from HSE06 made self-consistent with it.", "In our tests on 16 gaps under 4 eV, HSE06 with the coupling was 0.2 eV narrower than measured on average, and it can be 1 eV narrower in an ionic crystal.", "Coordinates of k are in the reciprocal axes of the conventional cell."], "values": {"band_gap_eV": 2.95, "gap_type": "indirect", "valence_top_at": "zone-boundary point k = (0.5, 0.5, 0)", "conduction_bottom_at": "zone-boundary point k = (0, 0, 0.5)", "least_direct_gap_eV": 3.34, "least_direct_gap_at": "zone-boundary point k = (0.5, 0.5, 0)", "band_gap_with_spin_orbit_eV": 2.88, "least_direct_gap_with_spin_orbit_eV": 3.15}, "structure": {"cell": {"a": 12.579, "b": 6.614, "c": 9.118, "beta": 123.18}, "sites": [["K", "4i", 0.1997, 0, 0.8186], ["Tl", "4i", 0.399, 0, 0.6071], ["Si", "4i", 0.1124, 0, 0.1798], ["S", "4g", 0, 0.2443, 0], ["S", "4i", 0.1064, 0, 0.4035], ["S", "4i", 0.2948, 0, 0.2268]], "relaxed_in": "r²SCAN+rVV10", "starting_structure": "a calculated one from the Open Quantum Materials Database"}, "ground_state": {"method": "r²SCAN+rVV10", "program": "dft", "energy_above_hull_meV_per_atom": 0, "band_gap_eV": 2.51, "band_gap_with_spin_orbit_eV": 2.44, "magnetic_order": "none"}, "notes_on_the_results": {"notes": ["The remaining notes are on the crystal's structure and ground state.", "The crystal's relaxation began in space group P-1 with 12 atoms in the primitive cell, and ended within 0.03 Å of the higher symmetry of space group C2/m."]}, "run_times": {"this_property": ["HSE06 single point with band energies, 2 runs (12 atoms): 14 s (12 k-points, bands at 2 k-points) and 21 s (40 k-points, bands at 6 k-points) on 16 vCPUs (Intel Xeon).", "HSE06+SOC single point with band energies (12 atoms, 12 k-points, bands at 2 k-points): 26 s on 16 vCPUs (AMD EPYC).", "Together these used 16 vCPU-minutes."]}}